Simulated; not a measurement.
{"material": "HfPd₃ on AlAs(001)", "family": "metallic compounds on III–V and II–VI semiconductors", "design": {"semiconductor": "AlAs", "face": "(001)", "contact": "HfPd3"}, "name": "HfPd₃ on AlAs(001)", "semiconductor": "AlAs", "semiconductor_face": "(001)", "contact": "HfPd3", "contact_structure": "relaxed from COD 1523506", "contact_space_group": "P6_3/mmc", "spin": "none, so any magnetic order is left out", "terminating_element": null, "segregated_element": null, "method": "Periodic cells of alternating semiconductor and contact, each with two interfaces and its own orientation of the contact, which takes the strain. The learned potential PET-MAD chose each cell's endings and arrangement. Our DFT code then relaxed all but the semiconductor's middle in r²SCAN (PAW, 480 eV). A barrier joins r²SCAN's Fermi level to the bulk's HSE06 band edges through the electrostatic potential in that middle, with spin–orbit coupling in the valence edge. It and the interface energy are means of the cell's two interfaces. The interface energy is against the bulk semiconductor and the strained contact, whose strain energy is the learned potential's, at the chemical potentials given, which are in the middle of any range that is left free, and against the pure element for any added atoms. That with no reservoir has each cell at the potentials that favour it least, of those that the two crystals allow. A relaxation has settled once its forces are under 0.12 eV/Å and the next step promises under 0.03 eV, or once they are under 0.35 eV/Å and two steps have gained under 0.03 eV.", "check_against_measurements": {"summary": "This method failed its comparison with measurements on such contacts. Against 47 published barriers of cleanly laid contacts on III–V crystals, nearly all pure metals and two on an antimony-covered face, it was 0.30 eV off (root mean square), and 0.19 eV too low on average. The difference between two contacts on one crystal was 0.22 eV off, which is worse than the 0.17 eV of predicting none, though the difference between two semiconductors under one metal did beat that. These compounds, the ordered alloys and interface energies are unchecked. So these values are this method's, and aren't known to be a real contact's.", "properties": {}}, "notes": ["with one cell, the barrier is that of the arrangement found, and another search could give a different one", "arsenic's chemical potential is against its layers as r²SCAN relaxed them, which lie much further apart than in grey arsenic", "every interface is clean and at 0 K; the search lets the outer 3 to 4 Å of each crystal mix, which for a reactive metal can take up most or all of the contact, as that may be only 11 Å thick", "the search is short and can miss the lowest arrangement, and the barriers have no image lowering or band bending", "the k-mesh is shifted to leave out the zone's centre, so states at a band's very edge aren't sampled; a negative barrier means that the Fermi level lies in the band, and its size is rough", "VASP supplied the band edges' small steps from the k-mesh to the true extrema, and the spin–orbit shift"], "electron_barrier_eV": 0.97, "hole_barrier_eV": 1.02, "hse06_band_gap_eV": 1.99, "interface_energy_J_per_m2": 1.28, "interface_energy_with_no_reservoir_J_per_m2": 1.52, "values_are": "means over the cells", "cells_without_a_result": 0, "barrier_standard_error_eV": 0.14, "barrier_standard_error_is": "from the 0.14 eV by which such a contact's cells usually scatter", "chemical_potentials_against_the_elements_eV": {"Al": -0.63, "As": -0.63, "Hf": -1.78, "Pd": -0.59}, "cells": [{"contact_face": "(0001)", "contact_strains_percent": [1.0, -2.8], "area_angstrom2": 80.6, "formula": "Al44As45Hf18Pd57", "electron_barrier_eV": 0.97, "hole_barrier_eV": 1.02, "interface_energy_J_per_m2": 1.28, "rough_electron_barriers_at_the_semiconductors_upper_and_lower_faces_from_the_field_in_its_middle_eV": [0.88, 1.07], "k_mesh": [6, 2, 1], "largest_force_eV_per_angstrom": 0.066, "relaxation_settled": true, "thickest_mixed_layer_angstrom": 0.4, "contact_atoms": 75, "contact_atoms_over_3.6_angstrom_from_the_semiconductors": 48, "structure_from_the_learned_potential": {"lattice_angstrom": [[4.014, 4.014, 0.0], [-12.041, 8.028, 0.0], [3.133, 1.114, 39.841]], "species": ["Pd", "Pd", "Pd", "Pd", "Pd", "Pd", "Pd", "Pd", "Hf", "Hf", "Hf", "Pd", "Hf", "Hf", "Pd", "Pd", "Hf", "Pd", "Pd", "Pd", "Pd", "Pd", "Pd", "Pd", "As", "As", "As", "As", "As", "Pd", "Al", "Al", "Al", "Al", "Al", "As", "As", "As", "As", "As", "Al", "Al", "Al", "Al", "Al", "As", "As", "As", "As", "As", "Al", "Al", "Al", "Al", "Al", "As", "As", "As", "As", "As", "Al", "Al", "Al", "Al", "Al", "As", "As", "As", "As", "As", "Al", "Al", "Al", "Al", "Al", "As", "As", "As", "As", "As", "Al", "Al", "Al", "Al", "Al", "As", "As", "As", "As", "As", "Al", "Al", "Al", "Al", "Al", "As", "As", "As", "As", "As", "Al", "Al", "Al", "Al", "Al", "As", "As", "As", "As", "As", "Pd", "Pd", "Al", "Al", "Al", "Al", "Hf", "Hf", "Hf", "Pd", "Pd", "Pd", "Pd", "Pd", "Pd", "Pd", "Pd", "Pd", "Pd", "Pd", "Pd", "Pd", "Pd", "Pd", "Pd", "Pd", "Hf", "Pd", "Hf", "Hf", "Hf", "Hf", "Hf", "Pd", "Pd", "Pd", "Pd", "Pd", "Pd", "Pd", "Pd", "Pd", "Pd", "Pd", "Pd", "Pd", "Pd", "Pd", "Pd", "Pd", "Pd", "Hf", "Hf", "Hf"], "cartesian_positions_angstrom": [[-9.738, 7.584, -15.849], [3.578, 4.218, -15.859], [-1.095, 2.854, -15.84], [-7.772, 9.551, -15.844], [-7.079, 6.916, -15.792], [0.941, 4.89, -15.804], [-1.746, 5.582, -15.744], [-4.388, 6.255, -15.698], [1.6, 2.224, -15.778], [-3.757, 3.557, -15.683], [-5.102, 8.892, -15.717], [-2.431, 8.225, -15.657], [-7.313, 11.114, -13.646], [-0.593, 4.369, -13.57], [-8.672, 6.492, -13.568], [0.014, 1.661, -13.586], [-5.936, 5.819, -13.486], [-9.358, 9.084, -13.514], [-3.182, 5.13, -13.439], [-2.594, 2.452, -13.476], [-6.672, 8.435, -13.453], [2.02, 3.737, -13.476], [-1.219, 7.206, -13.364], [-3.932, 7.85, -13.14], [-0.054, 5.954, -11.414], [-8.01, 5.647, -11.387], [-4.053, 6.124, -11.346], [-8.003, 9.595, -11.373], [-0.005, 2.575, -11.324], [3.807, 4.07, -11.249], [2.027, 2.055, -10.026], [-2.033, 2.033, -10.002], [-6.028, 9.965, -9.971], [-2.023, 6.062, -9.938], [-6.047, 5.997, -9.917], [-10.047, 8.022, -8.59], [-2.028, 4.031, -8.54], [2.047, 4.043, -8.536], [-2.005, 8.029, -8.487], [-6.036, 7.996, -8.497], [-0.001, 4.017, -7.127], [-8.062, 8.027, -7.108], [-12.015, 8.032, -7.106], [-4.002, 4.016, -7.078], [-4.026, 8.018, -7.079], [0.008, 2.015, -5.692], [-8.036, 6.023, -5.683], [-8.031, 10.035, -5.689], [0.003, 6.011, -5.686], [-4.012, 6.018, -5.668], [-6.021, 10.034, -4.257], [-2.007, 6.021, -4.257], [-6.021, 6.021, -4.257], [-10.034, 10.034, -4.257], [-2.007, 2.007, -4.257], [-10.034, 8.028, -2.838], [-2.007, 8.028, -2.838], [-6.021, 8.028, -2.838], [2.007, 4.014, -2.838], [-2.007, 4.014, -2.838], [-4.014, 8.028, -1.419], [0.0, 4.014, -1.419], [-4.014, 4.014, -1.419], [-8.028, 8.028, -1.419], [4.014, 4.014, -1.419], [-8.028, 6.021, 0.0], [0.0, 6.021, 0.0], [-4.014, 6.021, 0.0], [-8.028, 10.034, 0.0], [0.0, 2.007, 0.0], [-2.007, 6.021, 1.419], [2.007, 2.007, 1.419], [-2.007, 2.007, 1.419], [-6.021, 6.021, 1.419], [-6.021, 10.034, 1.419], [-2.007, 8.028, 2.838], [2.007, 4.014, 2.838], [-2.007, 4.014, 2.838], [-6.021, 8.028, 2.838], [-10.034, 8.028, 2.838], [0.0, 4.014, 4.257], [-8.028, 8.028, 4.257], [4.014, 4.014, 4.257], [-4.014, 4.014, 4.257], [-4.014, 8.028, 4.257], [-0.006, 6.009, 5.686], [-8.023, 10.047, 5.685], [-0.003, 2.006, 5.7], [-4.023, 6.025, 5.688], [-8.014, 6.014, 5.688], [-6.008, 10.063, 7.082], [-2.018, 5.99, 7.088], [-10.025, 10.042, 7.099], [-2.022, 2.002, 7.104], [-6.018, 6.021, 7.113], [-1.954, 7.984, 8.518], [-6.062, 8.073, 8.518], [1.996, 4.013, 8.543], [-9.942, 8.039, 8.543], [-2.095, 4.001, 8.556], [-4.006, 8.034, 9.806], [-11.983, 8.049, 9.859], [-0.067, 3.999, 9.898], [-4.06, 4.038, 10.071], [-7.98, 7.996, 10.059], [-0.015, 1.994, 11.277], [-4.314, 6.218, 11.433], [-7.707, 5.829, 11.449], [-7.824, 10.494, 11.738], [-0.195, 5.568, 11.789], [-4.065, 3.911, 12.508], [-7.982, 8.145, 12.497], [1.919, 2.317, 12.792], [-5.627, 9.208, 12.803], [-2.429, 6.765, 12.89], [-1.892, 1.654, 12.871], [-5.983, 6.005, 13.676], [-7.38, 11.199, 14.55], [-0.64, 4.813, 14.617], [-4.017, 8.008, 14.62], [0.0, 1.969, 14.691], [2.0, 3.963, 14.709], [-8.706, 6.61, 14.727], [-3.31, 5.393, 14.854], [-9.375, 9.228, 14.819], [-2.647, 2.763, 14.882], [-1.337, 7.515, 14.954], [-6.685, 8.508, 14.916], [-7.465, 5.544, 16.976], [0.507, 3.546, 17.021], [-8.851, 10.886, 17.008], [-6.183, 10.213, 17.032], [-0.159, 6.208, 17.099], [-10.897, 8.87, 17.042], [-2.131, 4.239, 17.132], [-5.457, 7.531, 17.093], [-1.494, 1.542, 17.148], [-4.797, 4.897, 17.199], [-2.835, 6.904, 17.223], [-8.197, 8.179, 17.226], [-3.708, 3.766, 19.419], [1.627, 2.412, 19.34], [-5.025, 9.097, 19.294], [-7.036, 7.072, 19.411], [-1.682, 5.755, 19.47], [-0.371, 0.388, 19.385], [-4.396, 6.431, 19.486], [0.946, 5.088, 19.418], [-9.777, 7.753, 19.394], [-6.378, 4.45, 19.46], [-1.032, 3.106, 19.424], [-7.729, 9.797, 19.384], [-7.509, 5.548, 21.723], [-2.16, 4.218, 21.795], [-8.863, 10.898, 21.687], [-4.828, 4.883, 21.799], [0.502, 3.538, 21.719], [-6.181, 10.224, 21.685], [-0.154, 6.216, 21.786], [-10.871, 8.889, 21.691], [-5.502, 7.555, 21.74], [-2.822, 6.884, 21.777], [-1.501, 1.536, 21.716], [-8.182, 8.218, 21.685]]}, "structure_relaxed_in_r2scan": {"lattice_angstrom": [[4.014, 4.014, 0.0], [-12.041, 8.028, 0.0], [3.158, 1.102, 39.814]], "species": ["Pd", "Pd", "Pd", "Pd", "Pd", "Pd", "Pd", "Pd", "Hf", "Hf", "Hf", "Pd", "Hf", "Hf", "Pd", "Pd", "Hf", "Pd", "Pd", "Pd", "Pd", "Pd", "Pd", "Pd", "As", "As", "As", "As", "As", "Pd", "Al", "Al", "Al", "Al", "Al", "As", "As", "As", "As", "As", "Al", "Al", "Al", "Al", "Al", "As", "As", "As", "As", "As", "Al", "Al", "Al", "Al", "Al", "As", "As", "As", "As", "As", "Al", "Al", "Al", "Al", "Al", "As", "As", "As", "As", "As", "Al", "Al", "Al", "Al", "Al", "As", "As", "As", "As", "As", "Al", "Al", "Al", "Al", "Al", "As", "As", "As", "As", "As", "Al", "Al", "Al", "Al", "Al", "As", "As", "As", "As", "As", "Al", "Al", "Al", "Al", "Al", "As", "As", "As", "As", "As", "Pd", "Pd", "Al", "Al", "Al", "Al", "Hf", "Hf", "Hf", "Pd", "Pd", "Pd", "Pd", "Pd", "Pd", "Pd", "Pd", "Pd", "Pd", "Pd", "Pd", "Pd", "Pd", "Pd", "Pd", "Pd", "Hf", "Pd", "Hf", "Hf", "Hf", "Hf", "Hf", "Pd", "Pd", "Pd", "Pd", "Pd", "Pd", "Pd", "Pd", "Pd", "Pd", "Pd", "Pd", "Pd", "Pd", "Pd", "Pd", "Pd", "Pd", "Hf", "Hf", "Hf"], "cartesian_positions_angstrom": [[-9.752, 7.597, -15.827], [3.547, 4.231, -15.837], [-1.122, 2.854, -15.827], [-7.8, 9.557, -15.825], [-7.112, 6.923, -15.787], [0.919, 4.901, -15.789], [-1.782, 5.596, -15.755], [-4.409, 6.27, -15.719], [1.568, 2.227, -15.74], [-3.778, 3.56, -15.693], [-5.123, 8.912, -15.721], [-2.455, 8.221, -15.68], [-7.313, 11.126, -13.633], [-0.634, 4.398, -13.566], [-8.672, 6.478, -13.546], [-0.005, 1.674, -13.566], [-5.964, 5.809, -13.52], [-9.366, 9.078, -13.483], [-3.228, 5.141, -13.454], [-2.6, 2.467, -13.469], [-6.673, 8.431, -13.46], [2.013, 3.732, -13.476], [-1.245, 7.188, -13.38], [-3.94, 7.823, -13.164], [-0.035, 5.96, -11.414], [-8.048, 5.563, -11.359], [-4.047, 6.14, -11.321], [-7.981, 9.65, -11.355], [0.091, 2.625, -11.32], [3.744, 4.118, -11.208], [2.076, 2.051, -9.998], [-1.976, 2.019, -10.06], [-6.036, 9.951, -9.938], [-1.999, 6.056, -9.937], [-6.058, 5.989, -9.924], [-10.033, 8.016, -8.572], [-2.01, 4.009, -8.561], [2.063, 4.051, -8.53], [-1.989, 8.021, -8.484], [-6.058, 7.982, -8.477], [0.01, 4.02, -7.136], [-8.065, 8.019, -7.083], [-12.01, 8.034, -7.098], [-3.984, 4.007, -7.087], [-4.024, 8.004, -7.089], [0.01, 2.021, -5.687], [-8.036, 6.005, -5.675], [-8.03, 10.037, -5.677], [0.004, 6.01, -5.682], [-4.008, 6.009, -5.667], [-6.021, 10.034, -4.257], [-2.007, 6.021, -4.257], [-6.021, 6.021, -4.257], [-10.034, 10.034, -4.257], [-2.007, 2.007, -4.257], [-10.034, 8.028, -2.838], [-2.007, 8.028, -2.838], [-6.021, 8.028, -2.838], [2.007, 4.014, -2.838], [-2.007, 4.014, -2.838], [-4.014, 8.028, -1.419], [0.0, 4.014, -1.419], [-4.014, 4.014, -1.419], [-8.028, 8.028, -1.419], [4.014, 4.014, -1.419], [-8.028, 6.021, 0.0], [0.0, 6.021, 0.0], [-4.014, 6.021, 0.0], [-8.028, 10.034, 0.0], [0.0, 2.007, 0.0], [-2.007, 6.021, 1.419], [2.007, 2.007, 1.419], [-2.007, 2.007, 1.419], [-6.021, 6.021, 1.419], [-6.021, 10.034, 1.419], [-2.007, 8.028, 2.838], [2.007, 4.014, 2.838], [-2.007, 4.014, 2.838], [-6.021, 8.028, 2.838], [-10.034, 8.028, 2.838], [0.0, 4.014, 4.257], [-8.028, 8.028, 4.257], [4.014, 4.014, 4.257], [-4.014, 4.014, 4.257], [-4.014, 8.028, 4.257], [-0.013, 6.013, 5.675], [-8.019, 10.047, 5.673], [-0.005, 2.007, 5.69], [-4.024, 6.023, 5.683], [-8.015, 6.015, 5.679], [-6.008, 10.06, 7.087], [-2.019, 5.992, 7.093], [-10.021, 10.047, 7.092], [-2.029, 2.007, 7.099], [-6.021, 6.021, 7.118], [-1.973, 7.989, 8.516], [-6.068, 8.064, 8.51], [1.98, 4.02, 8.517], [-9.935, 8.046, 8.516], [-2.093, 4.002, 8.548], [-4.027, 8.031, 9.818], [-11.99, 8.063, 9.809], [-0.065, 3.983, 9.904], [-4.066, 4.056, 10.052], [-7.988, 8.022, 10.068], [0.023, 1.971, 11.264], [-4.315, 6.242, 11.451], [-7.688, 5.828, 11.422], [-7.829, 10.304, 11.481], [-0.136, 5.594, 11.754], [-4.052, 3.941, 12.457], [-8.147, 8.042, 12.557], [2.011, 2.255, 12.753], [-5.703, 9.44, 12.755], [-2.393, 6.686, 12.898], [-1.852, 1.663, 12.877], [-5.985, 6.03, 13.702], [-7.359, 11.262, 14.698], [-0.621, 4.789, 14.662], [-3.982, 8.018, 14.666], [0.016, 1.97, 14.736], [2.02, 3.941, 14.682], [-8.664, 6.628, 14.788], [-3.308, 5.377, 14.837], [-9.359, 9.275, 14.857], [-2.645, 2.744, 14.878], [-1.305, 7.507, 14.916], [-6.635, 8.556, 14.839], [-7.47, 5.547, 17.028], [0.508, 3.552, 17.027], [-8.863, 10.889, 17.06], [-6.199, 10.209, 17.037], [-0.169, 6.209, 17.107], [-10.898, 8.872, 17.075], [-2.141, 4.233, 17.119], [-5.484, 7.527, 17.076], [-1.503, 1.534, 17.103], [-4.809, 4.896, 17.169], [-2.846, 6.909, 17.145], [-8.187, 8.174, 17.162], [-3.713, 3.759, 19.398], [1.626, 2.401, 19.373], [-5.016, 9.078, 19.305], [-7.032, 7.067, 19.403], [-1.686, 5.743, 19.444], [-0.366, 0.379, 19.392], [-4.402, 6.416, 19.456], [0.936, 5.071, 19.411], [-9.772, 7.737, 19.384], [-6.371, 4.445, 19.442], [-1.029, 3.101, 19.404], [-7.716, 9.792, 19.382], [-7.513, 5.547, 21.712], [-2.168, 4.207, 21.76], [-8.864, 10.889, 21.689], [-4.832, 4.88, 21.773], [0.499, 3.529, 21.712], [-6.182, 10.225, 21.684], [-0.161, 6.211, 21.753], [-10.872, 8.879, 21.69], [-5.5, 7.56, 21.724], [-2.825, 6.878, 21.737], [-1.508, 1.531, 21.701], [-8.179, 8.216, 21.676]]}}], "notes_on_the_results": {"notes": ["the search could add or remove atoms at the chemical potentials given, as if from a reservoir, and the interface energy includes what that gained; had the two crystals been their only source, with pure elements left over, the same cells would give 1.52 J/m², or less if those elements reacted in turn"]}, "run_times": ["structure search with the learned potential PET-MAD (164 atoms): 776 s on 16 vCPUs (Intel Xeon).", "r²SCAN relaxation in our DFT code (164 atoms): 371 s on 16 vCPUs (Intel Xeon).", "r²SCAN single point in our DFT code (164 atoms): 2,166 s on 16 vCPUs (AMD EPYC)."]}